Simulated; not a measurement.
{"formula": "Li2UPuN4", "space_group": "I-4m2", "property": "magnetic ordering temperature, exchange couplings and magnons", "method": {"name": "r²SCAN linear response, with a classical Monte Carlo", "program": "The DFT code and UppASD 6.0.2", "known_error": "Our tests had too few crystals with such spins to give its error."}, "notes": ["These values belong to the calculated collinear order, which may well not be the real one, and another order would have others.", "The spins are turned slightly, with all the electrons free to relax, and the energy is mapped on E = −Σ J e·e over pairs of unit vectors, so a positive J favours parallel spins.", "The response is on a k-mesh of 135 points, with 172 empty bands and a smearing of 0.05 eV.", "The Curie–Weiss temperature is much rougher than an ordering temperature, and can have the wrong sign where couplings compete.", "With the same couplings, quantum spins S would have mean-field and Curie–Weiss temperatures (S + 1)/S times as large as these classical ones.", "The remaining notes are on the crystal's structure and ground state.", "A partly filled 5f shell has several states in r²SCAN, and a calculation can end in one that is up to 0.1 eV per atom above the lowest, with another gap and another ranking of the magnetic orders. In our tests against measurement, r²SCAN bound U₂N₃ too strongly, by 0.12 to 0.15 eV per atom, though it had UN's formation energy right.", "r²SCAN puts the filled 5f levels of plutonium too high and the empty ones too low, so the real gap may be much wider than r²SCAN's.", "With spin–orbit coupling a gap in r²SCAN is usually too narrow, so it needn't be nearer the real one than the gap without.", "r²SCAN can choose the wrong magnetic order, or give one to a crystal that really has none."], "caution": "The crystal's structure or ground state is in some doubt; see the notes after the results.", "values": {"curie_temperature_K": null}, "structure": {"cell": {"a": 4.359, "c": 11.11}, "sites": [["Li", "2a", 0, 0, 0], ["Li", "2c", 0, 0.5, 0.25], ["U", "2b", 0, 0, 0.5], ["Pu", "2d", 0, 0.5, 0.75], ["N", "4e", 0, 0, 0.3033], ["N", "4f", 0, 0.5, 0.5308]], "relaxed_in": "r²SCAN", "starting_structure": "a calculated one from the Alexandria database"}, "ground_state": {"method": "r²SCAN", "program": "dft", "energy_above_hull_meV_per_atom": 0, "magnetic_order": "ferromagnetic", "kind_of_order_is_decided_in_this_method": false}, "notes_on_the_results": {"notes": ["Because of the f moments of Pu, none of the figures below is given as a value.", "In this calculation it is an insulator. Its spins are Pu 4.01 μB, with what they induce around them. The moment on U (0.13 μB) counts as induced, and not as a spin. Spin–orbit coupling is left out, and the functional describes the f moments of Pu badly, so what follows may be far from the truth.", "The chief couplings in meV, each with the first atom's number of such neighbours: Pu–Pu +11.6 (4 at 4.36 Å), +0.6 (4 at 6.16 Å), +0.6 (8 at 6.35 Å).", "All of one atom's couplings add up to: Pu +53.3 meV. The model fades them out between 7 and 14 Å, and each sum is of the faded ones, though the chief couplings are given whole.", "In the model this order is stable against every small turn, so no spiral, canting or other order lies lower.", "In a classical Monte Carlo (UppASD) it orders at 137 K, against 206 K in mean field. The Curie–Weiss temperature is +206 K for these classical spins.", "Magnons, by UppASD's linear spin-wave theory without anisotropy: their band is 48 meV wide, and the stiffness D of ħω = Dq² is 83 meV Å², the geometric mean of three principal values that run from 34 to 130. That is an exchange stiffness A of 1.3 pJ/m.", "The remaining notes are on the crystal's structure and ground state.", "The ground state's moments on plutonium are the spins alone, without the orbital moments that spin–orbit coupling brings. The real moments on plutonium, and their order, may be quite different, or they may vanish.", "The magnetic order is undecided, since an order that lay near or below parallel spins in rougher runs has no final run on this structure.", "A distortion to a lower symmetry strains the crystal by up to 0.2% and shifts atoms by up to 0.02 Å, which is averaged out in the structure that is given."]}, "run_times": {"this_property": ["r²SCAN single point (16 atoms, 72 k-points, spin-polarised, light settings): 2.5 min on 4 vCPUs (Intel Xeon).", "r²SCAN single point with exchange couplings (16 atoms, 135 k-points, spin-polarised): 6.3 min on 16 vCPUs (Intel Xeon).", "UppASD, classical Heisenberg Monte Carlo temperature scan with the model's ground state and spin waves (2 spins and 118 couplings per cell, supercells of some thousands of spins): 23 s on 16 vCPUs (AMD EPYC).", "Together these used 2.0 vCPU-hours."]}}